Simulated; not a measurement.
{"property": "adsorption energy", "adsorbate": "CH4", "adsorbate_name": "methane", "adsorbate_formula": "CH4", "surface": "Mo(110), with half a layer of O in threefold hollows (2×1)", "series": ["Adsorption of the hydrides of C, N, O and F on Mo(110), with half a layer of O in threefold hollows (2×1), changing the element", "Adsorption of the fluoromethanes on Mo(110), with half a layer of O in threefold hollows (2×1), changing the number of F", "Adsorption of compounds of C on Mo(110), with half a layer of O in threefold hollows (2×1), changing the ligands", "Adsorption of the compounds MH4 on Mo(110), with half a layer of O in threefold hollows (2×1), changing the central atom M", "Adsorption of CH4 on metals with adsorbed O, changing the metal, with its usual cover of O", "Adsorption of CH4 on the metals, nitrides and oxides that meet in selective deposition, changing the surface"], "definition": "The energy of the slab with one adsorbate, less those of the relaxed clean slab and the free adsorbate, so that a negative one means binding. It has no zero-point, thermal or spin–orbit term.", "method": "Plane-wave PAW DFT, with a dipole correction and Gaussian smearing of 0.2 eV, extrapolated to none. r²SCAN+rVV10 relaxed the slabs at a cutoff of 570 eV with a Γ-centred 3×3 mesh. rev-vdW-DF2 and vdW-DF2 each relaxed the lowest structure and its references again, with no search of its own (so a looser form may be lower in it) and with the slab scaled to its own lattice, at 510 eV (570 for vdW-DF2). The free adsorbate is in a box, at Γ with 0.01 eV of smearing. The DFT code's cutoffs are the middle of a smooth edge, and its single points have its search for lower electronic states. The slab's runs have no spin.", "slab": "The slab was cut from the bulk crystal, with 4 atomic layers. The lowest 2 are held at the bulk's places. Its cell has 64 Mo and 8 O, and one adsorbate on one side, which is 0.89 per nm².", "search": "The learned potential PET-MAD with D3 and another learned potential proposed poses from 208 starts and 48 further moves. DFT took a few steps in 10 trials, and went on to relax 4. The search was for the whole molecule, and didn't look for its reactions, whose products may lie much lower. Starts were put in contact, so a barrier may lie between the gas and a structure here.", "known_errors": "This sort of face wasn't checked against measurements. On others r²SCAN+rVV10 mostly bound small adsorbates too strongly, with mean errors of 23% for atoms, radicals and CO on bare metals, 31% for other molecules there and 41% on bare conducting compounds. Against the RPA on its own structures, on Cu, Ru, Mo and TiN, r²SCAN+rVV10 bound molecules more strongly by 0.42 eV on average (44%, in 38 cases), and atoms and radicals by 0.45 eV (12%, in 17). rev-vdW-DF2 did so by 21% and 13%. In 70 random cases, two searches that were at least as thorough as this one differed by over 0.05 eV in five (by up to 1.2 eV, or about 50%), and in a sixth only one of them found a minimum with the molecule whole. So a lower structure is missed in a few per cent or more. In 25 cases, 1.3 to 2 times the area moved the energy by 0.02 eV on average (1%), and 0.19 at most. On ten metallic faces two more held layers moved CO's and O's energies by 0.06 eV on average (2%), and by 0.13 at most.", "notes": ["The pattern of O is borrowed from W(110)."], "adsorption_energy_eV": {"r²SCAN+rVV10": -0.21, "rev-vdW-DF2": -0.16, "vdW-DF2": -0.17}, "agreement": "The 3 functionals agree on the sign. They span 0.05 eV, or 24% of r²SCAN+rVV10's value.", "in_r²SCAN+rVV10": {"geometry": {"about": "A bond here is a distance within 0.4 Å of the sum of two covalent radii, or 0.3 Å with H.", "binding": "No atom of it is within bonding distance of the surface, and it has no ordinary hydrogen bond.", "pair_that_comes_nearest_to_a_bond_ang": {"adsorbate H to surface Mo": 3.17}, "height_of_its_lowest_C_over_the_outermost_O_ang": 2.32, "its_most_changed_bonds_free_and_adsorbed_ang": {"C–H": [[1.087, 1.092], [1.087, 1.089], [1.088, 1.089], [1.088, 1.089]]}, "largest_move_in_the_slab_but_for_H_ang": {"O": 0.01}, "shortest_distance_to_its_periodic_images_ang": 9.25}, "parts_of_the_energy_eV": {"straining_the_slab": 0.0, "straining_the_adsorbate": 0.0, "joining_the_two_in_those_shapes": -0.21}, "rVV10's_term_within_the_whole_eV": -0.14, "bader_charges_e": {"net_on_the_adsorbate's_atoms": -0.01}, "dipole_of_the_free_adsorbate_debye": 0.0, "work_function_clean_and_covered_eV": [5.17, 5.04], "d_band_centre_of_the_clean_site_from_the_fermi_level_eV": {"Mo": -0.37}, "vibrations": {"about": "Harmonic and unscaled. The slab is fixed. Modes against the surface are rough, and those under 100 cm⁻¹ aren't listed.", "free_per_cm": [3151, 3149, 3149, 3031, 1561, 1561, 1326, 1325, 1325], "adsorbed_per_cm": [3136, 3135, 3107, 3003, 1547, 1545, 1320, 1319, 1306, 136, 130], "change_of_zero_point_energy_on_adsorption_eV": 0.02}, "structure": {"about": "In Å, from the slab's nearest atom, with z along the outward normal.", "cell_ang": [[10.891, 0.0, 0.0], [-3.63, 10.268, 0.0], [0.0, 0.0, 25.0]], "adsorbate": ["C 2.83 -0.39 2.32", "H 1.80 -0.21 2.02", "H 2.88 -0.52 3.40", "H 3.46 0.45 2.04", "H 3.20 -1.30 1.84"], "nearest_atoms_of_the_slab": ["O 0.00 0.00 0.00", "O 5.45 0.00 0.00", "O 4.54 2.57 0.00", "Mo 4.03 -0.84 -1.18", "O 0.91 -2.57 0.00", "Mo 1.44 -0.94 -1.11", "Mo 3.13 1.73 -1.18", "Mo 2.35 -3.51 -1.11", "Mo 0.53 1.62 -1.11", "O 6.35 -2.57 0.00"]}}, "as_the_other_functionals_relaxed_it": {"rev-vdW-DF2": {"lattice_longer_by_percent": 0.1, "distance_from_its_H_to_Mo_ang": 3.42}, "vdW-DF2": {"lattice_longer_by_percent": 2.7, "distance_from_its_H_to_Mo_ang": 3.49}}, "orbital_levels_from_the_vacuum_eV": {"about": "An empty level within 1.2 eV of the vacuum is left out.", "r²SCAN+rVV10": {"free_adsorbate": {"highest_filled": -9.78}}}, "runs_below": "They are those on the slab with its adsorbate, and any that ran out of memory. The references' had like inputs, and are left out with their warnings. The first steps were stopped after six on purpose, which the DFT code can call a failure.", "run_times": ["relaxations with a learned potential, and not DFT (77 atoms): 18 s on one shared H100.", "search for poses with the learned potential PET-MAD-S 1.6.0 and D3 (77 atoms): 428 s on 16 vCPUs (Intel Xeon).", "r²SCAN+rVV10 first steps from several poses in the DFT code, 3 runs (77 atoms): 1,083 to 2,382 s each on 8 vCPUs (AMD EPYC).", "r²SCAN+rVV10 relaxation, 4 runs (77 atoms): 182 to 223 s each on 8 vCPUs (AMD EPYC, Intel Xeon).", "r²SCAN+rVV10 forces at displaced structures, for vibrations, in the DFT code (77 atoms): 4,545 s on 8 vCPUs (AMD EPYC).", "run in the DFT code that needed more memory, 2 runs: 453 to 589 s each on 8 vCPUs (AMD EPYC).", "r²SCAN+rVV10 single point (77 atoms): 830 s on 16 vCPUs (Intel Xeon).", "r²SCAN+rVV10 single point, 3 runs (77 atoms): 332 to 606 s each on 8 vCPUs (AMD EPYC, Intel Xeon).", "rev-vdW-DF2 relaxation (77 atoms): 757 s on 8 vCPUs (AMD EPYC).", "rev-vdW-DF2 single point (77 atoms): 224 s on 8 vCPUs (Intel Xeon).", "vdW-DF2 relaxation (77 atoms): 1,663 s on 8 vCPUs (AMD EPYC).", "vdW-DF2 single point (77 atoms): 180 s on 8 vCPUs (AMD EPYC)."]}